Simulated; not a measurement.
{"formula": "Ta4VW3", "space_group": "Pmmm", "property": "relaxed structure and formation energy", "method": {"name": "r²SCAN", "program": "dft", "known_error": "On magnetic metals in our tests, it missed measured formation enthalpies by 0.08 eV per atom and volumes by 2% on average. Its competing phases and elements may have used any of our builds. Put on one zero, their energies agreed within 0.13 meV per atom in nine of ten, but about one magnetic run in fifty ended in another state."}, "notes": ["A learned potential took the relaxation's first steps, and DFT finished it. No distortion of lower symmetry was looked for, except any that an order of spins or orbitals brings, so the crystal may be unstable against one.", "The values with spin–orbit coupling rest on a further run, with no atom moved and the spins started along c. All the others leave it out.", "The hull is built from a list of measured and predicted phases of these elements, in the same method. Most of those were relaxed by a learned potential and then loosely by DFT, which in a few left the potential's cell as it was.", "In our tests the cohesive energies of 22 transition metals missed by 0.4 eV per atom on average, and a compound carries its elements' errors in proportion.", "The states at the Fermi level are averaged over about 0.1 eV.", "A label such as Ta1 counts that element's sites, in the structure's order.", "The formation energy is relative to bcc Ta, bcc V and bcc W.", "Our list of phases has no other structure of this formula, so none was compared.", "A non-collinear magnetic order, of which none was calculated, may be lower.", "r²SCAN can give a metal moments that are too large, or that the real one lacks, and can choose the wrong order."], "values": {"formation_energy_eV_per_atom": -0.083, "energy_above_hull_meV_per_atom": 33, "cohesive_energy_eV_per_atom": 7.63, "band_gap_eV": 0.0, "states_at_fermi_level_per_eV_per_atom": 0.76, "unenhanced_sommerfeld_coefficient_mJ_per_K2_per_mol_of_atoms": 1.8, "density_g_per_cm3": 16.5, "volume_Å3_per_atom": 16.69, "magnetic_order": "antiferromagnetic", "kind_of_order_is_decided_in_this_method": true, "net_moment_μB_per_formula_unit": 0.0, "formation_energy_with_spin_orbit_eV_per_atom": -0.082, "band_gap_with_spin_orbit_eV": 0.0, "states_at_fermi_level_with_spin_orbit_per_eV_per_atom": 0.76, "dimensions_of_bonding": 3, "is_polar": false, "nearest_neighbours_Å": {"Ta–W": 2.76, "Ta–V": 2.79}, "neighbours": {"Ta1": "4 W at 2.76 Å, 4 V at 2.79 Å and 6 Ta at 3.22 Å", "Ta2": "8 W (4 at 2.79 and 4 at 2.82 Å) and 6 Ta at 3.22 Å", "Ta3": "6 W at 2.79 Å, 2 V at 2.79 Å and 6 Ta at 3.22 Å", "V": "8 Ta at 2.79 Å, 4 W at 3.19 Å and 2 V at 3.22 Å", "W1": "8 Ta at 2.79 Å and 6 W (2 at 3.22 and 4 at 3.24 Å)", "W2": "8 Ta (2 at 2.76, 4 at 2.79 and 2 at 2.82 Å), 2 V at 3.19 Å and 4 W (2 at 3.22 and 2 at 3.24 Å)"}, "lowest_mixture_of_other_formulas": [{"formula": "TaW", "space_group": "Imma", "share_of_atoms": 0.5, "formation_energy_eV_per_atom": -0.107, "structure_is_from": "OQMD"}, {"formula": "Ta2W", "space_group": "I4/mmm", "share_of_atoms": 0.25, "formation_energy_eV_per_atom": -0.079, "structure_is_from": "Alexandria"}, {"formula": "Ta2V3W", "space_group": "R-3m", "share_of_atoms": 0.25, "formation_energy_eV_per_atom": -0.171, "structure_is_from": "Alexandria"}], "energy_above_that_mixture_meV_per_atom": 33}, "structure": {"cell": {"a": 3.222, "b": 4.546, "c": 9.112}, "sites": [["Ta", "1a", 0, 0, 0], ["Ta", "1c", 0, 0, 0.5], ["Ta", "2r", 0, 0.5, 0.2504], ["V", "1f", 0.5, 0.5, 0], ["W", "1h", 0.5, 0.5, 0.5], ["W", "2s", 0.5, 0, 0.2461]], "relaxed_in": "r²SCAN", "before_relaxation": {"source": "a calculated one from the Alexandria database", "space_group": "Pmmm", "cell": {"a": 3.232, "b": 4.566, "c": 9.116}, "sites": [["Ta", "1a", 0, 0, 0], ["Ta", "1c", 0, 0, 0.5], ["Ta", "2r", 0, 0.5, 0.2475], ["V", "1f", 0.5, 0.5, 0], ["W", "1h", 0.5, 0.5, 0.5], ["W", "2s", 0.5, 0, 0.2464]]}}, "run_times": {"relaxation_and_ground_state": ["The learned potential PET-OMat, first guess at the structure, which DFT may not use (8 atoms): 10 s on 4 vCPUs (AMD EPYC).", "r²SCAN single point, 8 runs (8 atoms): from 13 s (240 k-points, light settings) to 31 s (240 k-points, spin-polarised, light settings) on 4 vCPUs, summing to 2.8 min.", "r²SCAN single point, 12 runs (spin-polarised): from 10 s (16 atoms, 144 k-points, light settings) to 61 s (32 atoms, 192 k-points) on 16 vCPUs (AMD EPYC), summing to 4.0 min.", "r²SCAN relaxation, 6 runs (spin-polarised): from 17 s (8 atoms, 288 k-points, 6 steps) to 1.8 min (32 atoms, 192 k-points, 4 steps) on 16 vCPUs (AMD EPYC), summing to 4.7 min.", "r²SCAN single point with band energies (16 atoms, 384 k-points, bands at 149 k-points, spin-polarised): 82 s on 16 vCPUs (AMD EPYC).", "r²SCAN single point with density of states (16 atoms, 105 k-points, 840-point k-mesh for the density of states, spin-polarised): 23 s on 16 vCPUs (AMD EPYC).", "r²SCAN+SOC single point with density of states (16 atoms, 105 k-points, 840-point k-mesh for the density of states): 1.8 min on 16 vCPUs (AMD EPYC).", "Together these used 3.5 vCPU-hours."]}}